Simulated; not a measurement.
{"formula": "CsRbCdF4", "space_group": "I4mm", "property": "refractive index and optical absorption", "method": {"name": "r²SCAN by independent particles, moved to HSE06's gap, without excitons, local fields, phonons or spin–orbit coupling", "program": "dft", "known_error": "In our tests on 54 crystals with direct gaps over 1.2 eV, it missed the refractive index measured below the gap by 3% on average, while Abbe numbers were about a quarter too high, and absorption near the edge was often only half the measured."}, "notes": ["The onsets rest on HSE06's gap, which is too narrow in such halides, and leave out excitons, which lower a real edge and so take back part of that error. In our tests on five, that gap lay from 1.5 eV under the measured edge of absorption to 0.3 above it.", "The remaining notes are on the crystal's structure and ground state.", "The gap of a halide in r²SCAN is typically 25 to 35% too narrow, by our tests."], "values": {"refractive_index_at_long_wavelengths": 1.5, "electronic_permittivity": 2.25, "refractive_index_at_589_nm": 1.51, "birefringence_at_long_wavelengths": 0.005, "birefringence_at_589_nm": 0.005, "abbe_number": 77, "onset_of_direct_absorption_at_1_per_μm_eV": 7.09, "onset_above_band_gap_eV": 1.08, "onset_of_direct_absorption_at_10_per_μm_eV": 7.59, "direct_absorption_at_589_nm_per_μm": 0, "efficiency_of_an_ideal_solar_cell_0.5_μm_thick_by_direct_absorption_percent": 0.0}, "structure": {"cell": {"a": 4.448, "c": 14.324}, "sites": [["Cs", "2a", 0, 0, 0], ["Rb", "2a", 0, 0, 0.291], ["Cd", "2a", 0, 0, 0.6478], ["F", "2a", 0, 0, 0.4925], ["F", "2a", 0, 0, 0.8016], ["F", "4b", 0, 0.5, 0.153]], "relaxed_in": "r²SCAN", "starting_structure": "a calculated one from the Alexandria database"}, "ground_state": {"method": "r²SCAN", "program": "dft", "energy_above_hull_meV_per_atom": 4, "magnetic_order": "none"}, "notes_on_the_results": {"notes": ["Every transition is moved up by 1.33 eV, which makes the least direct gap 6.98 eV, as in HSE06. The band gap in HSE06 is 6.01 eV, and without phonons nothing is absorbed between the two.", "The transition across r²SCAN's least direct gap, at Γ, is weak: its Kane energy 2|p|²/m is 0.02 eV, as a mean over polarisations (0.03 across c and 0.00 along c). That is summed over the 2 transitions within about 0.03 eV of the lowest. The first transition at that point whose mean Kane energy is 1 eV or more lies 0.12 eV higher.", "The polarisations' onsets lie close together: their spread, from where one reaches 1 per μm to where all do, is 0.02 eV.", "Up to 14 eV, the mean ε₂, smoothed by 0.1 eV, has peaks of 1.1 at 9.4 eV, 1.2 at 10.3 eV, 1.7 at 11.0 eV and 1.4 at 12.4 eV."]}, "run_times": {"this_property": ["HSE06 single point with band energies (7 atoms, 75 k-points, bands at 3 k-points): 14 s on 16 vCPUs (Intel Xeon).", "r²SCAN single point with independent-particle optics (7 atoms, 147 k-points, 63 bands, k·p interpolation between the k-points): 29 s on 4 vCPUs (Intel Xeon).", "r²SCAN single point with independent-particle optics (7 atoms, 147 k-points, 1 k-point for the optics, 19 empty bands): 11 s on 4 vCPUs (Intel Xeon).", "Together these used 6.4 vCPU-minutes."]}}